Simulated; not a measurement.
{"formula": "Ba3Fe2Ge4O14", "space_group": "C2", "property": "dielectric response", "method": {"name": "r²SCAN+U (U = 2.5 eV on Fe) finite displacements for the vibrations and the Born charges, by forces and Berry phases, and HSE06 perturbation theory for the electronic permittivity, at 0 K, in its magnetic order", "program": "dft", "known_error": "In our tests of this method on magnetic insulators in which HSE06 gave a value, most of them with a U, the electronic permittivity was typically 5% from the measured one (12 crystals, whose mean errors reached 10%), and the static one typically 7% (15, many measured at room temperature, whose mean errors reached 21%)."}, "notes": ["Perturbation theory here doesn't take r²SCAN with spin, so the electronic permittivity is HSE06's, on the same structure.", "The indices and the reflectance, at normal incidence, hold well below the gap and above the vibrations, and the polarisability is by Clausius and Mossotti's relation. A single permittivity is a mean over directions, and the single index and the reflectance follow from the mean electronic permittivity. The principal indices are listed lowest first, and the birefringence is their spread.", "Tensors have x along a and y in the plane of a and b, and a Born tensor is that of the atom at its site's listed position, with a row for each direction of the field. An element's sites are numbered in the structure's order.", "The listed frequencies are harmonic, at Γ and transverse, with each degenerate set given once. Stability away from Γ wasn't calculated.", "The static permittivity is for a cell that keeps its shape, so it leaves out any part from a piezoelectric strain.", "The remaining notes are on the crystal's structure and ground state.", "In our tests on oxides, the gap in r²SCAN with a U missed measured ones by 0.5 eV on average, and was about as often too wide as too narrow.", "r²SCAN+U can choose the wrong magnetic order, or give one to a crystal that really has none."], "values": {"static_permittivity": 13.0, "electronic_permittivity": 3.47, "ionic_permittivity": 9.49, "refractive_index": 1.86, "principal_refractive_indices": [1.833, 1.844, 1.915], "birefringence": 0.082, "reflectance_below_the_gap": 0.091, "electronic_polarisability_Å3_per_formula_unit": 36.0, "static_permittivity_tensor": [[11.9, 0, 1.5], [0, 12.7, 0], [1.5, 0, 14.4]], "electronic_permittivity_tensor": [[3.36, 0, -0.04], [0, 3.4, 0], [-0.04, 0, 3.66]], "born_charges_e": [{"site": "Ba1", "mean": 2.77, "tensor": [[2.7, 0, 0.07], [0, 3.0, 0], [0.14, 0, 2.62]]}, {"site": "Ba2", "mean": 2.74, "tensor": [[2.92, 0.05, -0.11], [0.09, 2.68, 0.04], [-0.11, 0.09, 2.63]]}, {"site": "Fe1", "mean": 3.67, "tensor": [[2.96, 0, 0.08], [0, 3.11, 0], [0.52, 0, 4.95]]}, {"site": "Fe2", "mean": 3.27, "tensor": [[2.96, 0, 0], [0, 3.11, 0], [-0.8, 0, 3.73]]}, {"site": "Ge1", "mean": 3.51, "tensor": [[3.68, -0.3, -0.18], [-0.37, 3.57, -0.4], [0.19, 0.33, 3.29]]}, {"site": "Ge2", "mean": 3.29, "tensor": [[3.42, 0.05, 0.01], [0.15, 3.46, -0.06], [-0.03, -0.08, 3.0]]}, {"site": "O1", "mean": -2.02, "tensor": [[-1.8, 0.11, -0.68], [0.18, -2.03, 0.16], [-0.65, -0.05, -2.24]]}, {"site": "O2", "mean": -2.29, "tensor": [[-2.04, -0.09, 0.44], [-0.16, -1.79, -0.5], [0.45, -0.96, -3.03]]}, {"site": "O3", "mean": -2.05, "tensor": [[-2.25, -0.69, 0.04], [-0.79, -2.25, -0.11], [0.07, -0.07, -1.64]]}, {"site": "O4", "mean": -2.01, "tensor": [[-1.91, 0.19, 0.45], [0.16, -1.79, -0.55], [0.26, -0.55, -2.32]]}, {"site": "O5", "mean": -2.07, "tensor": [[-1.52, 0.35, -0.17], [0.39, -3.08, 0.13], [-0.18, 0.02, -1.6]]}, {"site": "O6", "mean": -1.9, "tensor": [[-1.79, -0.11, 0.03], [-0.03, -1.78, -0.03], [0.05, -0.01, -2.12]]}, {"site": "O7", "mean": -2.07, "tensor": [[-3.03, -0.41, 0.11], [-0.33, -1.58, -0.04], [0.04, -0.12, -1.62]]}], "infrared_active_frequencies_cm-1": [71, 77, 78, 90, 92, 96, 96, 102, 104, 116, 117, 129, 143, 144, 155, 160, 171, 176, 177, 189, 198, 201, 218, 231, 235, 243, 246, 248, 258, 261, 268, 284, 286, 294, 300, 310, 314, 333, 336, 351, 369, 387, 405, 417, 430, 455, 463, 488, 490, 495, 505, 520, 616, 644, 704, 709, 719, 747, 777, 789, 797, 798, 806, 807, 813, 829], "permittivity_that_each_adds": [1.88, 0.15, 0.71, 0.1, 0.0, 0.28, 0.0, 0.05, 0.06, 0.14, 0.43, 0.01, 0.17, 0.39, 0.02, 0.13, 0.12, 0.13, 0.01, 0.45, 0.19, 0.19, 0.16, 0.05, 0.05, 0.04, 0.03, 0.18, 0.02, 0.05, 0.36, 0.17, 0.18, 0.02, 0.08, 0.45, 0.27, 0.02, 0.32, 0.16, 0.03, 0.08, 0.07, 0.05, 0.0, 0.09, 0.01, 0.05, 0.0, 0.0, 0.0, 0.08, 0.26, 0.07, 0.09, 0.11, 0.1, 0.04, 0.07, 0.02, 0.0, 0.05, 0.0, 0.0, 0.01, 0.0], "other_optical_frequencies_cm-1": [], "highest_polar_longitudinal_frequency_cm-1": 857}, "structure": {"cell": {"a": 14.935, "b": 8.477, "c": 5.266, "beta": 90.91}, "sites": [["Ba", "2a", 0, 0, 0], ["Ba", "4c", 0.2066, 0.6417, 0.9925], ["Fe", "2a", 0, 0.4354, 0], ["Fe", "2b", 0, 0.6655, 0.5], ["Ge", "4c", 0.1238, 0.3109, 0.4878], ["Ge", "4c", 0.168, 0.9341, 0.5091], ["O", "4c", 0.055, 0.259, 0.2347], ["O", "4c", 0.0588, 0.5869, 0.2225], ["O", "4c", 0.0866, 0.8173, 0.6517], ["O", "4c", 0.1047, 0.438, 0.737], ["O", "4c", 0.1547, 0.1263, 0.6435], ["O", "4c", 0.1701, 0.9327, 0.1854], ["O", "4c", 0.2286, 0.3714, 0.345]], "relaxed_in": "r²SCAN+U (U = 2.5 eV on Fe)", "starting_structure": "a calculated one from the Materials Project"}, "ground_state": {"method": "r²SCAN+U", "program": "dft", "energy_above_hull_meV_per_atom": 4, "magnetic_order": "ferrimagnetic"}, "notes_on_the_results": {"notes": ["Of the 9.49 that the ions add to the mean permittivity, 1.88 comes from the vibration at 71 cm⁻¹ (kinetic energy 61% O, 15% Ba and 14% Fe). The polar vibrations' mean frequency, weighted by what each adds and taken over inverse squares, is 116 cm⁻¹.", "The lowest optical vibration's kinetic energy is 61% O, 15% Ba and 14% Fe, and the highest one's 95% O.", "For comparison, the crystal was relaxed again and calculated wholly in PBEsol, with a U of 3.5 eV on Fe. Its volume there is 1.3% smaller. Its gap on the k-mesh is then 1.97 eV. That gives a mean electronic permittivity of 4.10 and a static one of 15.7, with the lowest vibration at 63 cm⁻¹. That relaxation, and any run in PBEsol with phonons or Berry phases, count in this record's times, but not in its values."]}, "run_times": {"this_property": ["r²SCAN+U finite-difference Γ-point phonons with their ground state (23 atoms, 48 k-points, spin-polarised): 13 min on 16 vCPUs (AMD EPYC).", "r²SCAN+U single point with Berry-phase polarisation, 70 runs (23 atoms, 96 k-points, spin-polarised): 22 to 59 s each on 16 vCPUs, summing to 40 min.", "HSE06 single point (23 atoms, 18 k-points, spin-polarised): 50 s on 16 vCPUs (AMD EPYC).", "HSE06 DFPT permittivity and Born charges with their ground state (23 atoms, 18 k-points, further k-points of its own for the field's response, spin-polarised): 8.8 min on 32 vCPUs (Intel Xeon).", "PBEsol+U single point, 2 runs (23 atoms, spin-polarised): 26 s (32 k-points) and 45 s (120 k-points) on 4 vCPUs.", "PBEsol+U relaxation (23 atoms, 32 k-points, spin-polarised, 6 steps): 63 s on 4 vCPUs (Intel Xeon 6975P-C).", "PBEsol+U single point with band energies, 2 runs (23 atoms, 120 k-points, spin-polarised): 1.8 min (bands at 11 k-points) and 2.4 min (bands at 77 k-points) on 4 vCPUs (Intel Xeon 6975P-C).", "PBEsol+U DFPT Γ-point phonons, permittivity and Born charges with their ground state (23 atoms, 48 k-points, further k-points of its own for the field's response, spin-polarised): 3.0 min on 16 vCPUs (AMD EPYC).", "Together these used 20 vCPU-hours."]}}